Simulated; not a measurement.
{"formula": "YHTe", "space_group": "P-6m2", "property": "relaxed structure and formation energy", "method": {"name": "r²SCAN", "program": "dft", "known_error": "On compounds other than oxides and halides in our tests, it missed measured formation enthalpies by 0.06 eV per atom and volumes by 1.6% on average. Its competing phases and elements may have used any of our builds. Put on one zero, their energies agreed within 0.13 meV per atom in nine of ten, but about one magnetic run in fifty ended in another state."}, "notes": ["A learned potential took the relaxation's first steps, and DFT finished it. No distortion of lower symmetry was looked for, except any that an order of spins or orbitals brings, so the crystal may be unstable against one.", "The values with spin–orbit coupling rest on a further run, with no atom moved. All the others leave it out.", "The hull is built from a list of measured and predicted phases of these elements, in the same method. Most of those were relaxed by a learned potential and then loosely by DFT, which in a few left the potential's cell as it was.", "In our tests the cohesive energies of 22 transition metals missed by 0.4 eV per atom on average, and a compound carries its elements' errors in proportion.", "The formation energy leaves out zero-point energy, which matters with so much hydrogen.", "The formation energy is relative to hcp Y (ferromagnetic in r²SCAN, unlike the real metal; the moments lower that metal by about 40 meV per Y atom), H₂ molecules and trigonal Te.", "Our list of phases has no other structure of this formula, so none was compared.", "The gap in r²SCAN is typically 20 to 30% too narrow, by our tests.", "With spin–orbit coupling a gap in r²SCAN is usually too narrow, so it needn't be nearer the real one than the gap without."], "structure": {"cell": {"a": 4.008, "c": 4.231}, "sites": [["Y", "1a", 0, 0, 0], ["H", "1c", "1/3", "2/3", 0], ["Te", "1f", "2/3", "1/3", 0.5]], "relaxed_in": "r²SCAN", "before_relaxation": {"source": "a calculated one, made by putting other elements into a structure from the Materials Project or the Crystallography Open Database and relaxing it with the learned potential PET-OMat", "space_group": "P-6m2", "cell": {"a": 4.01, "c": 4.246}, "sites": [["Y", "1a", 0, 0, 0], ["H", "1c", "1/3", "2/3", 0], ["Te", "1f", "2/3", "1/3", 0.5]]}}, "values": {"formation_energy_eV_per_atom": -1.339, "energy_above_hull_meV_per_atom": 0, "cohesive_energy_eV_per_atom": 4.25, "band_gap_eV": 1.92, "gap_is_direct": true, "least_direct_gap_eV": 1.92, "density_g_per_cm3": 6.14, "volume_Å3_per_atom": 19.62, "magnetic_order": "none", "formation_energy_with_spin_orbit_eV_per_atom": -1.334, "band_gap_with_spin_orbit_eV": 1.81, "least_direct_gap_with_spin_orbit_eV": 1.81, "dimensions_of_bonding": 3, "is_polar": false, "nearest_neighbours_Å": {"Y–H": 2.31, "Y–Te": 3.14}, "neighbours": {"Y": "3 H at 2.31 Å and 6 Te at 3.14 Å", "H": "3 Y at 2.31 Å", "Te": "6 Y at 3.14 Å"}, "lowest_mixture_of_other_formulas": [{"formula": "Y2Te3", "space_group": "Fddd", "share_of_atoms": 0.556, "formation_energy_eV_per_atom": -1.698, "structure_is_from": "the Materials Project"}, {"formula": "YH3", "space_group": "P6_3cm", "share_of_atoms": 0.444, "formation_energy_eV_per_atom": -0.714, "structure_is_from": "the Materials Project"}], "energy_above_that_mixture_meV_per_atom": -79}, "notes_on_the_results": {"notes": ["Through its 3 H and 6 Te, Y shares faces with 8 Y, and corners with 12 Y.", "The relaxed crystal is itself among the listed phases, one built by analogy with a form of YHSe.", "No moments survive from a start with parallel spins.", "The band gap is direct, at A."]}, "run_times": {"relaxation_and_ground_state": ["The learned potential PET-MAD, first guess at the structure, which DFT may not use (3 atoms): 16 s on 4 vCPUs (Intel Xeon).", "r²SCAN single point, 3 runs (3 atoms): from 3 s (9×9×9 k-mesh) to 4 s (6×6×6 k-mesh, spin-polarised) on 4 vCPUs, summing to 10 s.", "r²SCAN relaxation (3 atoms, 6×6×6 k-mesh, 4 steps): 3 s on 4 vCPUs (AMD EPYC 9R45).", "r²SCAN single point with band energies, 2 runs (3 atoms, 6×6×6 k-mesh): 3 s (bands at 13 k-points) and 5 s (bands at 93 k-points) on 4 vCPUs (Intel Xeon 6975P-C).", "r²SCAN+SOC single point with band energies, 2 runs (3 atoms, 5×5×5 k-mesh): 4 s (bands at 7 k-points) and 5 s (with a search for the band edges over many further k-points) on 4 vCPUs (Intel Xeon).", "Together these used 3.1 vCPU-minutes."]}}